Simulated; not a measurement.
{"property": "adsorption energy", "adsorbate": "GaMe3", "adsorbate_name": "trimethylgallium", "adsorbate_formula": "C3H9Ga", "surface": "a free monolayer of MoSe₂", "series": ["Adsorption of the compounds MMe3 on a free monolayer of MoSe₂, changing the central atom M", "Adsorption of GaMe3 on layered materials, changing the material"], "definition": "The energy of the slab with one adsorbate, less those of the relaxed clean slab and the free adsorbate, so that a negative one means binding. It has no zero-point, thermal or spin–orbit term.", "method": "Plane-wave PAW DFT, with a dipole correction and Gaussian smearing of 0.01 eV, extrapolated to none. r²SCAN+rVV10 relaxed the slabs at a cutoff of 570 eV with a shifted 2×2 mesh. rev-vdW-DF2, RPBE-D3, HSE06-D3 and ωB97M-V are self-consistent single points on those structures, at 510 eV (570 for ωB97M-V). D3 is the dftd3 library's, with zero damping for RPBE and Becke–Johnson damping for HSE06. The free adsorbate is in a box, at Γ, relaxed from a conformer that the learned potential OrbMol chose. The DFT code's cutoffs are the middle of a smooth edge, and its single points have its search for lower electronic states. The slab's runs have no spin, and that with the adsorbate was tested for a magnetic state.", "slab": "The sheet has the bulk crystal's lattice, and one atom is held so that it can't drift. Its cell has 32 Se and 16 Mo, and one adsorbate on one side, which is 0.66 per nm².", "search": "The learned potential PET-MAD with D3 and another learned potential proposed poses from 240 starts and 48 further moves. DFT took a few steps in 10 trials, and went on to relax 4. The search was for the whole molecule, and didn't look for its reactions, whose products may lie much lower. Starts were put in contact, so a barrier may lie between the gas and a structure here.", "known_errors": "Against 9 measured energies of hydrocarbons, N₂ and CO on graphite or graphene, r²SCAN+rVV10 passed our check. It missed them by 0.01 eV on average (3% of their mean), and changes between like cases by 0.02 eV (7%). The other methods' errors in the energies were 6% in rev-vdW-DF2 and 6% in RPBE-D3. None of those adsorbates had Ga, so this case counts as unchecked. In 76 adsorptions of molecules on silicon and, less often, its oxide and nitride, mostly weak ones, the mean differences from our values corrected to CCSD(T) were 8% (0.05 eV) for r²SCAN+rVV10, 10% for rev-vdW-DF2, 12% for ωB97M-V, 15% for RPBE-D3 and 17% for HSE06-D3. In 70 random cases, two searches that were at least as thorough as this one differed by over 0.05 eV in five (by up to 1.2 eV, or about 50%), and in a sixth only one of them found a minimum with the molecule whole. So a lower structure is missed in a few per cent or more. In 25 cases, 1.3 to 2 times the area moved the energy by 0.02 eV on average (1%), and 0.19 at most. In 27 cases on nine crystalline faces, a slab half as thick again moved it by 0.01 eV on average (1%) and 0.08 at most, but on rutile TiO₂(110) the thickness moved it by up to 0.3 eV (12%).", "adsorption_energy_eV": {"r²SCAN+rVV10": -0.5, "rev-vdW-DF2": -0.45, "RPBE-D3": -0.57, "HSE06-D3": -0.75, "ωB97M-V": -0.58}, "agreement": "The 5 functionals agree on the sign. They span 0.30 eV, or 60% of r²SCAN+rVV10's value.", "log10_of_the_desorption_rate_per_s": {"about": "Only an estimate, which takes the binding energy for the barrier. Its prefactor of 1e16 per second is assumed, and could be off by two or three powers of ten. Each 0.1 eV of error in the energy is about another, and r²SCAN+rVV10 mostly binds too strongly, so the true rate is probably higher, and may lie outside the range. A reaction may come first.", "150 °C": {"r²SCAN+rVV10": 10, "range_over_the_functionals": [7, 11]}, "300 °C": {"r²SCAN+rVV10": 12, "range_over_the_functionals": [9, 12]}}, "in_r²SCAN+rVV10": {"geometry": {"about": "A bond here is a distance within 0.4 Å of the sum of two covalent radii, or 0.3 Å with H, and a partial one within about 0.7 Å.", "binding": "Its Ga is near enough to the surface's Se for a long or partial bond.", "bonds_to_the_surface": {"adsorbate Ga (which had bonds to 3 C) to surface Se (which had bonds to 3 Mo)": {"ang": [3.1], "bond_index_ICOBI": [0.2]}}, "height_of_its_lowest_Ga_over_the_outermost_Se_ang": 3.11, "angles_free_and_adsorbed_deg": {"at its bonded Ga": [[119.9, 120.0, 120.1], [119.1, 119.1, 119.1]]}, "largest_move_in_the_slab_but_for_H_ang": {"Se": 0.02}, "shortest_distance_to_its_periodic_images_ang": 8.68}, "parts_of_the_energy_eV": {"straining_the_slab": 0.0, "straining_the_adsorbate": 0.04, "joining_the_two_in_those_shapes": -0.54}, "rVV10's_term_within_the_whole_eV": -0.34, "bader_charges_e": {"net_on_the_adsorbate's_atoms": -0.04, "at_its_closest_bonds_before_and_after": {"adsorbate Ga (which had bonds to 3 C)": [1.31, 1.29], "surface Se (which had bonds to 3 Mo)": [-0.54, -0.58]}}, "dipole_of_the_free_adsorbate_debye": 0.0, "shift_of_the_vacuum_level_on_adsorption_eV": 0.09, "structure": {"about": "In Å, from the slab's nearest atom, with z along the outward normal.", "cell_ang": [[13.222, 0.0, 0.0], [-6.611, 11.45, 0.0], [0.0, 0.0, 24.0]], "adsorbate": ["Ga 0.00 0.01 3.10", "C -1.27 1.49 3.28", "H -1.56 1.54 4.34", "H -2.19 1.33 2.71", "H -0.85 2.46 3.01", "C 1.93 0.37 3.28", "H 2.25 1.24 2.71", "H 2.11 0.60 4.34", "H 2.55 -0.48 3.01", "C -0.64 -1.84 3.28", "H -0.05 -2.56 2.71", "H -0.54 -2.12 4.34", "H -1.69 -1.96 3.01"], "nearest_atoms_of_the_slab": ["Se 0.00 0.00 0.00", "Se -1.66 2.87 -0.01", "Se 3.32 0.00 -0.01", "Se -1.66 -2.87 -0.01", "Se 1.65 2.87 0.00", "Se 1.66 -2.86 0.00", "Se -3.31 0.00 0.00", "Se 4.96 2.86 -0.01", "Se -4.96 2.86 -0.01", "Se 0.00 -5.73 -0.01"]}}, "orbital_levels_from_the_vacuum_eV": {"about": "A thin slab's edges differ from a thick crystal's, and may be those of either face. An empty level within 1.2 eV of the vacuum is left out.", "r²SCAN+rVV10": {"clean_slab_over_the_whole_zone": {"highest_filled": -5.58, "lowest_empty": -4.02}, "free_adsorbate": {"highest_filled": -6.41}, "with_the_adsorbate_on_the_mesh": {"highest_filled": -5.71, "lowest_empty": -4.06, "shares_of_those_on_the_adsorbate": [0.0, 0.0]}}, "HSE06": {"clean_slab_over_the_whole_zone": {"highest_filled": -5.73, "lowest_empty": -3.82}, "free_adsorbate": {"highest_filled": -7.02}, "with_the_adsorbate_on_the_mesh": {"highest_filled": -5.88, "lowest_empty": -3.87, "shares_of_those_on_the_adsorbate": [0.0, 0.0]}}}, "runs_below": "They are those on the slab with its adsorbate, and any that ran out of memory. The references' had like inputs, and are left out with their warnings. The first steps were stopped after six on purpose, which the DFT code can call a failure.", "run_times": ["relaxations with a learned potential, and not DFT (61 atoms): 21 s on one shared H100.", "search for poses with the learned potential PET-MAD-S 1.6.0 and D3 (61 atoms): 616 s on 16 vCPUs (AMD EPYC).", "r²SCAN+rVV10 first steps from several poses in the DFT code, 3 runs (61 atoms): 556 to 1,051 s each on 8 vCPUs (AMD EPYC, Intel Xeon).", "r²SCAN+rVV10 relaxation, 4 runs (61 atoms): 80 to 622 s each on 8 vCPUs (AMD EPYC, Intel Xeon).", "r²SCAN+rVV10 single point, 2 runs (61 atoms): 519 to 558 s each on 16 vCPUs (AMD EPYC).", "rev-vdW-DF2 and RPBE single points (61 atoms): 129 s on 8 vCPUs (AMD EPYC).", "run in the DFT code that needed more memory, 2 runs: 997 to 1,015 s each on 8 vCPUs (AMD EPYC, Intel Xeon).", "HSE06 single point (61 atoms): 540 s on 16 vCPUs (AMD EPYC).", "ωB97M-V single point (61 atoms): 5,807 s on 16 vCPUs (Intel Xeon)."]}